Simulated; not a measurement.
{"formula": "Na2CN2", "space_group": "C2/m", "property": "Raman spectrum", "method": {"name": "harmonic modes at Γ, from force constants, Born charges and Raman tensors by perturbation theory in r²SCAN, with Placzek's formula for a powder's areas at 532 nm and 300 K, off resonance", "program": "Our DFT code, with our own scripts for the modes, their symmetries and their areas", "known_error": "In our tests on 40 insulators, half of 110 measured Raman lines were met within 1.4%, and nine in ten within 7%; the line of largest area was the one that is measured strongest in 8 of 10 crystals (whose spectra we took from memory), and no efficiency was set against a measured one."}, "notes": ["Strongest means of largest area. Widths aren't calculated, and a narrow line may stand taller.", "Only a few kinds of bond are examined in naming a mode's motion, so it may also stretch others.", "The remaining notes are on the crystal's structure and ground state.", "The gap in r²SCAN is typically 20 to 30% too narrow, by our tests."], "caution": "Some of these results are doubtful; see the notes after them.", "values": {"lines_allowed_by_symmetry": 6, "strongest_line_cm-1": 142, "strongest_line_percent_of_area": 30, "strongest_line_efficiency_1e-9_per_cm_per_sr": 100, "total_efficiency_1e-9_per_cm_per_sr": 340, "lines": [{"frequency_cm-1": 135, "symmetry": "Bg", "area_percent_of_strongest": 70, "kinetic_energy_and_motion": "Na 63%, N 37%"}, {"frequency_cm-1": 142, "symmetry": "Ag", "area_percent_of_strongest": 100, "kinetic_energy_and_motion": "Na 59%, N 41%"}, {"frequency_cm-1": 220, "symmetry": "Ag", "area_percent_of_strongest": 34, "kinetic_energy_and_motion": "Na 64%, N 36%"}, {"frequency_cm-1": 243, "symmetry": "Ag", "area_percent_of_strongest": 22, "kinetic_energy_and_motion": "Na 77%, N 23%"}, {"frequency_cm-1": 246, "symmetry": "Bg", "area_percent_of_strongest": 26, "kinetic_energy_and_motion": "N 63%, Na 37%; turns CN₂ groups"}, {"frequency_cm-1": 1288, "symmetry": "Ag", "area_percent_of_strongest": 82, "kinetic_energy_and_motion": "N 100%; stretches C–N symmetrically"}], "optical_modes_by_where_symmetry_allows_them": {"Raman": "4Ag + 2Bg", "infrared": "2Au + 4Bu"}, "mean_electronic_permittivity": 2.64}, "structure": {"cell": {"a": 5.016, "b": 4.953, "c": 5.439, "beta": 108.99}, "sites": [["Na", "4i", 0.3224, 0, 0.693], ["C", "2a", 0, 0, 0], ["N", "4i", 0.1625, 0, 0.2259]], "relaxed_in": "r²SCAN", "starting_structure": "a calculated one from the Materials Project"}, "ground_state": {"method": "r²SCAN", "program": "our DFT code", "energy_above_hull_meV_per_atom": 0, "magnetic_order": "none"}, "notes_on_the_results": {"notes": ["The line at 1288 cm⁻¹ is 82% as strong as the strongest, so a small error could make them change places.", "In the vibration at 142 cm⁻¹, with the largest move of an atom taken as 0.1 Å, the first-order changes of length include 0.00 to +0.05 Å for Na–N (2.40 to 2.61 Å long, and changing most at 2.40).", "A separate calculation of its harmonic spectrum, by frozen waves, found no imaginary mode at its own wavevectors.", "The remaining notes are on the crystal's structure and ground state.", "Only estimates put some other structures of this formula higher, so one may still be lower. They rest partly on a stored DFT result in ABINIT's r²SCAN, shifted by a fit to the scale of our DFT code's r²SCAN, and partly on a structure that a learned potential relaxed, and DFT didn't."]}, "run_times": {"this_property": ["Our DFT code, r²SCAN DFPT Γ-point phonons, permittivity and Born charges with their ground state (5 atoms, 144 k-points, further k-points of its own for the field's response): 11 s on 16 vCPUs (AMD EPYC).", "Our DFT code, r²SCAN DFPT Raman tensors and χ⁽²⁾ with their ground state (5 atoms, 75 k-points, 245-point k-mesh for the density and further k-points of its own for the field's response): 13 s on 16 vCPUs (Intel Xeon).", "Together these used 6.4 vCPU-minutes."]}}